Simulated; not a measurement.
{"formula": "CsLiS", "space_group": "P4/nmm", "property": "band gap under pressure", "method": {"name": "r²SCAN+rVV10, from cells of slightly less and more volume with the shape and atoms relaxed, at 0 K", "program": "dft", "known_error": "In our tests of r²SCAN on nine mostly stiff crystals without moments, the gap's dE/d ln V was on average 1.0 eV from the measured one and its dE/dP 7 meV per GPa, though a soft crystal's error per GPa can be many times that."}, "notes": ["The remaining notes are on the crystal's structure and ground state.", "The gap in r²SCAN+rVV10 is typically 20 to 30% too narrow, by our tests."], "structure": {"origin_choice": 2, "cell": {"a": 4.44, "c": 7.721}, "sites": [["Cs", "2c", 0.25, 0.25, 0.3438], ["Li", "2a", 0.75, 0.25, 0], ["S", "2c", 0.25, 0.25, 0.8389]], "relaxed_in": "r²SCAN+rVV10", "starting_structure": "a calculated one from the Alexandria database"}, "values": {"gap_slope_with_pressure_meV_per_GPa": -103, "gap_slope_with_log_volume_eV": 2.67, "least_direct_gap_slope_with_log_volume_eV": 2.67, "hydrostatic_bulk_modulus_GPa": 26.0}, "ground_state": {"method": "r²SCAN+rVV10", "program": "dft", "energy_above_hull_meV_per_atom": 0, "band_gap_eV": 2.78, "magnetic_order": "none"}, "notes_on_the_results": {"notes": ["With 2% less and more volume (steps of 0.02 in ln V), and the shape and atoms relaxed, the pressure changes by +0.55 and −0.49 GPa, which is a bulk modulus of 26.0 GPa. Each 1% of volume changes a by 0.27% and c by 0.47%.", "The r²SCAN+rVV10 gap changes by −53 meV when squeezed and by +54 meV when stretched, so dE/d ln V is 2.67 eV and dE/dP is −102.7 meV per GPa.", "The gap stays direct, so the least direct gap has nearly the same slope."]}, "run_times": {"this_property": ["r²SCAN+rVV10 relaxation in a fixed cell, 5 runs (6 atoms, 294 k-points): from 10 s (2 steps) to 14 s (4 steps) on 4 vCPUs (Intel Xeon), summing to 59 s.", "r²SCAN+rVV10 relaxation in a fixed cell, 2 runs (6 atoms, 294 k-points, 1 step): 5 s each on 16 vCPUs (Intel Xeon).", "r²SCAN+rVV10 single point with band energies, 3 runs (6 atoms, 75 k-points, bands at 25 k-points): 5 to 6 s each on 4 vCPUs (Intel Xeon), summing to 17 s.", "Together these used 7.7 vCPU-minutes."]}}